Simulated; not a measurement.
{"formula": "CaLaAl2Si2", "space_group": "P-3m1", "property": "relaxed structure and formation energy", "method": {"name": "r²SCAN", "program": "dft", "known_error": "On alloys and other crystals with few anions or none in our tests, it missed measured formation enthalpies by 0.05 eV per atom and volumes by 1.5% on average. Its competing phases and elements may have used any of our builds. Put on one zero, their energies agreed within 0.13 meV per atom in nine of ten, but about one magnetic run in fifty ended in another state."}, "notes": ["A learned potential took the relaxation's first steps, and DFT finished it. No distortion of lower symmetry was looked for, except any that an order of spins or orbitals brings, so the crystal may be unstable against one.", "The hull is built from a list of measured and predicted phases of these elements, in the same method. Most of those were relaxed by a learned potential and then loosely by DFT, which in a few left the potential's cell as it was.", "The states at the Fermi level are averaged over about 0.1 eV.", "The formation energy is relative to fcc Ca, double hcp La, fcc Al and diamond Si.", "Our list of phases has no other structure of this formula, so none was compared."], "structure": {"cell": {"a": 4.2, "c": 8.94}, "sites": [["Ca", "1a", 0, 0, 0], ["La", "1b", 0, 0, 0.5], ["Al", "2d", "1/3", "2/3", 0.2503], ["Si", "2d", "1/3", "2/3", 0.7621]], "relaxed_in": "r²SCAN", "before_relaxation": {"source": "a calculated one from the Alexandria database", "space_group": "P-3m1", "cell": {"a": 4.215, "c": 8.857}, "sites": [["Ca", "1a", 0, 0, 0], ["La", "1b", 0, 0, 0.5], ["Al", "2d", "1/3", "2/3", 0.2529], ["Si", "2d", "1/3", "2/3", 0.7624]]}}, "values": {"formation_energy_eV_per_atom": -0.561, "energy_above_hull_meV_per_atom": 34, "cohesive_energy_eV_per_atom": 4.32, "band_gap_eV": 0.0, "states_at_fermi_level_per_eV_per_atom": 0.42, "unenhanced_sommerfeld_coefficient_mJ_per_K2_per_mol_of_atoms": 0.99, "density_g_per_cm3": 3.51, "volume_Å3_per_atom": 22.76, "magnetic_order": "none", "dimensions_of_bonding": 3, "is_polar": false, "nearest_neighbours_Å": {"Al–Si": 2.43, "Ca–Si": 3.23, "La–Al": 3.3}, "neighbours": {"Ca": "6 Si at 3.23 Å and 6 Al at 3.30 Å", "La": "6 Al at 3.30 Å and 6 Si at 3.37 Å", "Al": "3 Si at 2.43 Å, 3 La at 3.30 Å and 3 Ca at 3.30 Å", "Si": "3 Al at 2.43 Å, 3 Ca at 3.23 Å and 3 La at 3.37 Å"}, "lowest_mixture_of_other_formulas": [{"formula": "CaAlSi", "space_group": "P-6m2", "share_of_atoms": 0.5, "formation_energy_eV_per_atom": -0.445, "structure_is_from": "the Materials Project"}, {"formula": "LaAlSi", "space_group": "I4_1md", "share_of_atoms": 0.5, "formation_energy_eV_per_atom": -0.745, "structure_is_from": "the Materials Project"}], "energy_above_that_mixture_meV_per_atom": 34}, "notes_on_the_results": {"notes": ["No lower state came from starting with parallel or opposed spins."]}, "run_times": {"relaxation_and_ground_state": ["The learned potential PET-MAD, first guess at the structure, which DFT may not use (6 atoms): 12 s on 4 vCPUs (Intel Xeon).", "r²SCAN single point, 7 runs: from 6 s (6 atoms, 243 k-points, light settings) to 15 s (12 atoms, 144 k-points, spin-polarised, light settings) on 4 vCPUs (AMD EPYC), summing to 74 s.", "r²SCAN single point, 2 runs (12 atoms, 144 k-points, spin-polarised, light settings): 8 to 9 s each on 16 vCPUs.", "r²SCAN relaxation (6 atoms, 375 k-points, 6 steps): 17 s on 4 vCPUs (AMD EPYC).", "r²SCAN relaxation (6 atoms, 882 k-points, 4 steps): 9 s on 16 vCPUs (AMD EPYC).", "r²SCAN single point with band energies (6 atoms, 450 k-points, bands at 212 k-points): 21 s on 4 vCPUs (AMD EPYC).", "Together these used 15 vCPU-minutes."]}}